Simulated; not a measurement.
{"subject": "Diffusion of F as an interstitial, or on a site beside an interstitial N atom, along the (10-11) twin boundary of TaN (WC type)", "series": ["Interstitials diffusing along the (10-11) twin boundary of TaN (WC type), in which the moving element changes", "Diffusion of F as an interstitial, or on a site beside an interstitial N atom, along grain boundaries of TaN (WC type), in which the boundary changes"], "method": "Plane-wave PAW r²SCAN, at a cutoff of 570 eV, with no spin–orbit coupling, zero-point energy, tunnelling or entropy. The periodic cell has 256 sites and one defect, 9.7 Å from its images. Its size is fixed, as are the atoms at its second boundary, 15.5 Å away. The perfect crystal's cell has 128 sites, and meshes that are about as dense. The perfect crystal's lowest form was also relaxed in r²SCAN in a cell of 432 sites. That changes its lowest energy by -0.15 eV in r²SCAN, and the segregation energies count from there. PBEsol and RPBE take r²SCAN's change. The perfect crystal's barriers are still the smaller cell's. A learned potential proposed the defect's forms and the hops between them, some of several atoms at once, within about 4.5 Å of the boundary. An optimiser of ours then relaxed on r²SCAN's forces the forms that might be lowest, and the forms and saddles of the lowest routes, aiming at 0.03 eV/Å, on 4 k-points and with a Gaussian smearing of 0.25 eV. Those runs had no spin. It passed by those of the host's hops that the potential, corrected by the case's DFT results, put about 0.3 eV or more under their route's top. Hops in which atoms pass from site to site in a ring round the cell were left out. Each relaxed hop was traced from end to end, in steps that move no atom by more than about 1 Å, so a short one may have no points but its ends and its top. No frequencies were calculated. Each energy is a single point on 21 k-points, with a search for lower electronic states, extrapolated from a smearing of 0.15 eV. There the program solves a few k-points and interpolates to the rest, and the search's trials take a coarser mesh. The other methods are such single points on r²SCAN's deciding structures, on 21 k-points, scaled to their own volume of TaN: PBEsol (510 eV, lengths × 0.9954) and RPBE (510 eV, lengths × 1.0098). Lengths, charges and moments are r²SCAN's. A route is a chain of hops that carries F on without end, at least partly along the named direction, and its migration barrier is its highest point over that defect's lowest form. A guest and its vacancy or extra atom travel together, within about half the cell's width, so routes on which they part are left out. Of the host's atoms only N was sent from site to site, so forms and routes with antisites weren't sought, though any that turned up count. They could raise or lower the barrier. Each migration barrier counts from the lowest state in its own cell, so where the boundary binds the mover it can have a higher one than the crystal and still carry more.", "known_errors": "In random cases without a gap, a second search, twice as hard and on another potential, changed the easiest direction's value by 0.03 eV on average (2% of the mean value), and by over 0.1 eV in 4 of 32, and the other direction's by 0.02 eV on average (1% of the mean value), and by over 0.1 eV in 3 of 32. In tests, mostly of metals' grain boundaries, a new search in a cell of about twice the area changed the easiest direction's value by 0.15 eV on average (8% of the mean value), and by over 0.1 eV in 7 of 12, and the other direction's by 0.13 eV on average (6% of the mean value), and by over 0.1 eV in 3 of 11. One ordered boundary or interface at 0 K isn't a real one, which is more disordered and has many routes. ", "lab_check": "Too few measurements could be compared to pass or fail our migration barriers in conducting compounds. The mean error of r²SCAN was 1.56 eV for 3 loosely measured activation energies of guests in films of TiN (205% of their size, with all of ours too high). Such measurements disagree widely, and a film may have open gaps between its grains.", "clean_boundary": {"method": "r²SCAN", "crystal": "WC type", "disorientation_deg": 82.79, "energy_J_m2": 1.628, "excess_volume_A": 0.28, "work_of_separation_J_m2": 4.86, "roomiest_hole_radius_A": 2.07, "roomiest_hole_radius_in_the_bulk_A": 1.84, "repeat_in_coincidence_cells": 1, "found_by": "A search of 859 trials on interatomic potentials, ranked by the learned PET-MAD, varied the grains' slide, the boundary's number of atoms and its repeat, at the crystal's composition. r²SCAN relaxed the lowest candidates, and this is the lowest of those that ended soundly, or the simplest that ties with it."}, "in_the_perfect_crystal": [{"defect": "F as an interstitial, or on a site beside an interstitial N atom", "searched": {"PET-MAD": {"starts": 94, "forms": 19, "paths": 41}, "r²SCAN": {"forms": 1, "paths": 1}}, "forms": [{"form": "A", "F": {"neighbours_A": {"Ta": [1.91, 1.91, 1.91], "N": [2.32, 2.32, 2.32, 2.32, 2.32, 2.32]}, "next_atom_beyond_those_A": 3.35, "Voronoi_volume_A3": 8.2, "from_the_nearest_N_site_A": 2.23, "Bader_charge_e": -0.74}, "over_the_lowest_form_eV": {"r²SCAN": 0.0}}], "main_hops": [{"hop": 1, "between_forms": ["A", "A"], "atoms_that_move_A": [["F", 2.88]], "F_at_the_top": {"neighbours_A": {"N": [2.01, 2.01, 2.01], "Ta": [2.26, 2.26, 2.26, 2.26, 2.26, 2.26]}, "next_atom_beyond_those_A": 3.33, "Voronoi_volume_A3": 8.2, "Bader_charge_e": -0.85, "moment_muB": 0.04}, "top_over_its_two_ends_eV": {"r²SCAN": [3.85, 3.85]}, "top_over_the_lowest_form_eV": {"r²SCAN": 3.85}}], "lowest_route_in_any_direction": {"hops_in_a_repeat": 1, "repeat_A": 2.88, "highest_hop": 1, "migration_barrier_eV": {"r²SCAN": 3.85, "PBEsol": 3.27, "RPBE": 3.36}}}], "at_the_boundary": [{"defect": "F as an interstitial, or on a site beside an interstitial N atom", "searched": {"PET-MAD": {"starts": 150, "forms": 40, "paths": 587}, "r²SCAN": {"forms": 4, "paths": 4, "further_tops_looked_at": 1}}, "forms": [{"form": "A", "F": {"height_A": 0.01, "neighbours_A": {"Ta": [2.07, 2.07, 2.17, 2.17], "N": [2.34, 2.34, 2.43, 2.43, 2.51, 2.67]}, "next_atom_beyond_those_A": 3.04, "Voronoi_volume_A3": 9.5, "from_the_nearest_N_site_A": 2.27, "Bader_charge_e": -0.8}, "over_the_lowest_form_eV": {"r²SCAN": 0.0}}, {"form": "B", "F": {"height_A": 0.84, "neighbours_A": {"Ta": [2.03, 2.2, 2.2, 2.25], "N": [2.31]}, "next_atom_beyond_those_A": 2.59, "Voronoi_volume_A3": 11.3, "from_the_nearest_N_site_A": 0.27, "Bader_charge_e": -0.82}, "N_atom_farthest_off_a_site": {"height_A": 0.06, "neighbours_A": {"Ta": [1.98, 2.02, 2.08, 2.1], "F": [2.31], "N": [2.39]}, "next_atom_beyond_those_A": 2.6, "Voronoi_volume_A3": 9.4, "from_the_nearest_N_site_A": 2.07}, "F_to_that_A": 2.31, "host_atoms_well_off_their_sites": 1, "over_the_lowest_form_eV": {"r²SCAN": 2.39}}], "main_hops": [{"hop": 1, "between_forms": ["A", "B"], "atoms_that_move_A": [["F", 2.29], ["N", 2.07]], "F_at_the_top": {"height_A": 0.2, "neighbours_A": {"Ta": [1.97, 2.0, 2.11]}, "next_atom_beyond_those_A": 2.33, "Voronoi_volume_A3": 11.4, "Bader_charge_e": -0.82, "moment_muB": 0.05}, "top_over_its_two_ends_eV": {"r²SCAN": [3.96, 1.57]}, "top_over_the_lowest_form_eV": {"r²SCAN": 3.96}}], "lowest_route_along_[1-210]": {"hops_in_a_repeat": 3, "repeat_A": {"[1-210]": 1.47, "[10-1-2]": 3.85}, "highest_hop": 1, "migration_barrier_eV": {"r²SCAN": 3.96, "PBEsol": 3.77, "RPBE": 3.46}}, "lowest_route_along_[10-1-2]": {"hops_in_a_repeat": 3, "repeat_A": {"[1-210]": 1.47, "[10-1-2]": 3.85}, "highest_hop": 1, "migration_barrier_eV": {"r²SCAN": 3.96, "PBEsol": 3.77, "RPBE": 3.46}}}], "result": {"in the perfect crystal": {"migration_barrier_eV": {"r²SCAN": 3.85, "PBEsol": 3.27, "RPBE": 3.36}}, "along [1-210]": {"migration_barrier_eV": {"r²SCAN": 3.96, "PBEsol": 3.77, "RPBE": 3.46}}, "along [10-1-2]": {"migration_barrier_eV": {"r²SCAN": 3.96, "PBEsol": 3.77, "RPBE": 3.46}}, "segregation_energy_eV_negative_if_bound": {"r²SCAN": -3.03, "PBEsol": -3.01, "RPBE": -2.78}, "easiest_top_over_the_lowest_state_in_the_perfect_crystal_eV": {"r²SCAN": 0.92, "PBEsol": 0.75, "RPBE": 0.69}, "easiest_direction_less_the_perfect_crystal_eV": {"r²SCAN": 0.11, "PBEsol": 0.5, "RPBE": 0.1}, "agreement": "The methods agree on the sign. In r²SCAN, PBEsol and RPBE the migration barrier is higher along the boundary. They span 0.40 eV, or 80% of the largest.", "with_the_segregation_energy_counted": {"about": "That difference plus the segregation energy is the change in the activation energy of the flux that this defect carries, while it's dilute and in equilibrium with the perfect crystal. A strongly bound one soon fills its sites, and then gains less. Another defect may carry more.", "easiest_direction_less_the_perfect_crystal_eV": {"r²SCAN": -2.93, "PBEsol": -2.51, "RPBE": -2.68}, "agreement": "The methods agree on the sign. In r²SCAN, PBEsol and RPBE that flux has a lower activation energy along the boundary. They span 0.42 eV, or 14% of the largest."}, "log10_rates": {"about": "The common logarithm of (kT/h) exp(−E/kT), per second, with that migration barrier as E. The prefactor is assumed, and entropies and correlation are left out, so it may be off by a few powers of ten. It's for a defect that is already there.", "at_100_C": {"easiest direction": {"r²SCAN": -40.6, "PBEsol": -38.0, "RPBE": -33.8, "spread": 6.8}, "perfect crystal": {"r²SCAN": -39.1, "PBEsol": -31.3, "RPBE": -32.5, "spread": 7.8}}, "at_400_C": {"easiest direction": {"r²SCAN": -16.5, "PBEsol": -15.1, "RPBE": -12.8, "spread": 3.7}, "perfect crystal": {"r²SCAN": -15.7, "PBEsol": -11.3, "RPBE": -12.0, "spread": 4.4}}}}, "structures": {"of": "F as an interstitial, or on a site beside an interstitial N atom, at the boundary, relaxed in r²SCAN", "cell_A": [[5.873, 7.6913, 0.0], [-5.873, 7.6913, 0.0], [0.0, 0.0, 31.0727]], "boundary_at_z_A": 15.54, "symbols": "Ta Ta Ta Ta Ta Ta Ta Ta Ta Ta Ta Ta Ta Ta Ta Ta N N N N N N N N N N N N N N N N Ta Ta Ta Ta Ta Ta Ta Ta Ta Ta Ta Ta Ta Ta Ta Ta Ta Ta Ta Ta Ta Ta Ta Ta Ta Ta Ta Ta Ta Ta Ta Ta Ta Ta Ta Ta Ta Ta Ta Ta Ta Ta Ta Ta Ta Ta Ta Ta Ta Ta Ta Ta Ta Ta Ta Ta Ta Ta Ta Ta Ta Ta Ta Ta Ta Ta Ta Ta Ta Ta Ta Ta Ta Ta Ta Ta Ta Ta Ta Ta Ta Ta Ta Ta Ta Ta Ta Ta Ta Ta Ta Ta Ta Ta Ta Ta Ta Ta Ta Ta Ta Ta Ta Ta Ta Ta Ta Ta Ta Ta Ta Ta N N N N N N N N N N N N N N N N N N N N N N N N N N N N N N N N N N N N N N N N N N N N N N N N N N N N N N N N N N N N N N N N N N N N N N N N N N N N N N N N N N N N N N N N N N N N N N N N N N N N N N N N N N N N N N N N F", "lowest_form_A": [[2.2, 0.92, 1.12], [-0.73, 2.7, 30.06], [0.73, 4.76, 1.12], [-2.2, 6.55, 30.06], [-0.73, 8.61, 1.12], [-3.67, 10.39, 30.06], [3.67, 4.76, 1.12], [0.73, 6.55, 30.06], [2.2, 8.61, 1.12], [-0.73, 10.39, 30.06], [0.73, 12.45, 1.12], [-2.2, 14.24, 30.06], [5.14, 8.61, 1.12], [2.2, 10.39, 30.06], [3.67, 12.45, 1.12], [0.73, 14.24, 30.06], [-0.73, 3.06, 1.44], [2.2, 0.39, 30.19], [-2.2, 6.9, 1.44], [0.73, 4.24, 30.19], [-3.67, 10.75, 1.44], [-0.73, 8.08, 30.19], [0.73, 6.9, 1.44], [3.67, 4.24, 30.19], [-0.73, 10.75, 1.44], [2.2, 8.08, 30.19], [-2.2, 14.59, 1.44], [0.73, 11.93, 30.19], [2.2, 10.75, 1.44], [5.14, 8.08, 30.19], [0.73, 14.59, 1.44], [3.67, 11.93, 30.19], [0.73, 2.59, 3.02], [0.73, 0.43, 4.94], [-0.73, 2.12, 6.84], [0.74, 3.8, 8.75], [0.74, 1.64, 10.65], [-0.73, 3.33, 12.57], [2.29, 1.1, 14.45], [-0.8, 2.96, 16.69], [0.74, 1.26, 18.57], [0.74, 3.41, 20.49], [2.2, 1.73, 22.39], [0.74, 0.04, 24.3], [0.74, 2.21, 26.21], [2.2, 0.51, 28.12], [-0.73, 6.44, 3.02], [-0.73, 4.28, 4.94], [-2.2, 5.96, 6.84], [-0.73, 7.64, 8.75], [-0.73, 5.48, 10.66], [-2.19, 7.17, 12.55], [0.74, 4.99, 14.53], [-2.19, 6.76, 16.67], [-0.73, 5.1, 18.57], [-0.73, 7.26, 20.49], [0.74, 5.57, 22.4], [-0.73, 3.89, 24.3], [-0.73, 6.05, 26.21], [0.73, 4.36, 28.12], [-2.2, 10.28, 3.02], [-2.2, 8.12, 4.94], [-3.67, 9.81, 6.84], [-2.2, 11.49, 8.75], [-2.2, 9.33, 10.65], [-3.67, 11.03, 12.57], [-0.72, 8.84, 14.52], [-3.6, 10.65, 16.69], [-2.19, 8.94, 18.57], [-2.2, 11.1, 20.49], [-0.73, 9.42, 22.4], [-2.2, 7.73, 24.3], [-2.2, 9.9, 26.21], [-0.73, 8.2, 28.12], [2.2, 6.44, 3.02], [2.2, 4.28, 4.94], [0.74, 5.96, 6.84], [2.2, 7.64, 8.75], [2.2, 5.48, 10.66], [0.74, 7.17, 12.57], [3.69, 5.01, 14.51], [0.74, 6.77, 16.66], [2.2, 5.1, 18.57], [2.2, 7.26, 20.49], [3.67, 5.57, 22.4], [2.2, 3.89, 24.3], [2.2, 6.05, 26.21], [3.67, 4.36, 28.12], [0.73, 10.28, 3.02], [0.73, 8.12, 4.94], [-0.73, 9.81, 6.84], [0.74, 11.49, 8.75], [0.74, 9.33, 10.66], [-0.73, 11.02, 12.57], [2.19, 8.84, 14.52], [-0.71, 10.62, 16.66], [0.74, 8.94, 18.57], [0.74, 11.1, 20.49], [2.2, 9.42, 22.4], [0.74, 7.73, 24.3], [0.74, 9.9, 26.21], [2.2, 8.2, 28.12], [-0.73, 14.13, 3.02], [-0.73, 11.97, 4.94], [-2.2, 13.65, 6.84], [-0.73, 15.34, 8.75], [-0.74, 13.17, 10.65], [-2.21, 14.86, 12.55], [0.74, 12.69, 14.52], [-2.21, 14.46, 16.67], [-0.73, 12.79, 18.57], [-0.73, 14.95, 20.49], [0.74, 13.26, 22.4], [-0.73, 11.58, 24.3], [-0.73, 13.74, 26.21], [0.73, 12.05, 28.12], [3.67, 10.28, 3.02], [3.67, 8.12, 4.94], [2.2, 9.81, 6.84], [3.67, 11.49, 8.75], [3.67, 9.33, 10.65], [2.2, 11.02, 12.57], [5.06, 8.8, 14.45], [2.18, 10.62, 16.66], [3.66, 8.94, 18.57], [3.67, 11.1, 20.49], [5.14, 9.42, 22.39], [3.67, 7.73, 24.3], [3.67, 9.9, 26.21], [5.14, 8.2, 28.12], [2.2, 14.13, 3.02], [2.2, 11.97, 4.94], [0.74, 13.65, 6.84], [2.2, 15.34, 8.75], [2.2, 13.17, 10.65], [0.74, 14.86, 12.55], [3.65, 12.7, 14.51], [0.74, 14.46, 16.66], [2.2, 12.79, 18.57], [2.2, 14.95, 20.49], [3.67, 13.26, 22.4], [2.2, 11.58, 24.3], [2.2, 13.74, 26.21], [3.67, 12.05, 28.12], [2.2, 0.95, 3.36], [0.73, 2.64, 5.26], [0.74, 0.47, 7.16], [-0.73, 2.16, 9.07], [2.2, -0.0, 10.97], [0.74, 1.68, 12.87], [-0.8, 3.5, 14.66], [2.25, 0.78, 17.03], [-0.74, 2.9, 18.92], [0.74, 1.21, 20.8], [0.74, 3.37, 22.71], [2.2, 1.68, 24.62], [-0.73, 3.84, 26.53], [0.73, 2.16, 28.45], [0.73, 4.8, 3.36], [-0.73, 6.48, 5.25], [-0.73, 4.32, 7.16], [-2.2, 6.0, 9.07], [0.74, 3.84, 10.98], [-0.73, 5.53, 12.9], [-2.18, 7.3, 14.65], [0.74, 4.63, 16.98], [-2.2, 6.74, 18.91], [-0.73, 5.05, 20.81], [-0.73, 7.21, 22.71], [0.74, 5.53, 24.62], [-2.2, 7.69, 26.53], [-0.73, 6.01, 28.45], [-0.73, 8.64, 3.36], [-2.2, 10.33, 5.25], [-2.2, 8.16, 7.16], [-3.67, 9.85, 9.07], [-0.73, 7.69, 10.97], [-2.2, 9.36, 12.9], [-3.6, 11.19, 14.67], [-0.73, 8.48, 16.99], [-3.66, 10.59, 18.92], [-2.2, 8.9, 20.81], [-2.2, 11.06, 22.71], [-0.73, 9.38, 24.62], [-3.67, 11.54, 26.53], [-2.2, 9.85, 28.45], [3.67, 4.8, 3.36], [2.2, 6.48, 5.25], [2.2, 4.32, 7.16], [0.74, 6.0, 9.07], [3.67, 3.84, 10.98], [2.2, 5.53, 12.9], [0.74, 7.29, 14.65], [3.68, 4.62, 17.0], [0.74, 6.74, 18.91], [2.2, 5.05, 20.81], [2.2, 7.21, 22.71], [3.67, 5.53, 24.62], [0.73, 7.69, 26.53], [2.2, 6.01, 28.45], [2.2, 8.64, 3.36], [0.73, 10.33, 5.25], [0.74, 8.16, 7.16], [-0.73, 9.85, 9.07], [2.2, 7.69, 10.97], [0.74, 9.38, 12.9], [-0.73, 11.15, 14.66], [2.2, 8.48, 16.99], [-0.73, 10.59, 18.92], [0.74, 8.9, 20.81], [0.74, 11.06, 22.71], [2.2, 9.38, 24.62], [-0.73, 11.54, 26.53], [0.73, 9.85, 28.45], [0.73, 12.49, 3.36], [-0.73, 14.17, 5.25], [-0.73, 12.01, 7.16], [-2.2, 13.69, 9.07], [0.74, 11.53, 10.98], [-0.73, 13.22, 12.9], [-2.22, 14.99, 14.65], [0.74, 12.33, 16.99], [-2.2, 14.43, 18.91], [-0.73, 12.74, 20.8], [-0.73, 14.91, 22.71], [0.74, 13.22, 24.62], [-2.2, 15.38, 26.53], [-0.73, 13.7, 28.45], [5.14, 8.64, 3.36], [3.67, 10.33, 5.25], [3.67, 8.16, 7.16], [2.2, 9.85, 9.07], [5.14, 7.69, 10.97], [3.67, 9.36, 12.9], [2.2, 11.15, 14.66], [5.1, 8.47, 17.03], [2.2, 10.59, 18.92], [3.67, 8.9, 20.81], [3.67, 11.06, 22.71], [5.14, 9.38, 24.62], [2.2, 11.54, 26.53], [3.67, 9.85, 28.45], [3.67, 12.49, 3.36], [2.2, 14.17, 5.25], [2.2, 12.01, 7.16], [0.74, 13.69, 9.07], [3.67, 11.53, 10.98], [2.2, 13.22, 12.9], [0.74, 14.99, 14.65], [3.66, 12.31, 17.0], [0.74, 14.44, 18.91], [2.2, 12.74, 20.8], [2.2, 14.91, 22.71], [3.67, 13.22, 24.62], [0.74, 15.38, 26.52], [2.2, 13.7, 28.45], [0.74, 1.96, 15.52]], "top_of_the_easiest_route_A": [[2.2, 0.92, 1.12], [-0.73, 2.7, 30.06], [0.73, 4.76, 1.12], [-2.2, 6.55, 30.06], [-0.73, 8.61, 1.12], [-3.67, 10.39, 30.06], [3.67, 4.76, 1.12], [0.73, 6.55, 30.06], [2.2, 8.61, 1.12], [-0.73, 10.39, 30.06], [0.73, 12.45, 1.12], [-2.2, 14.24, 30.06], [5.14, 8.61, 1.12], [2.2, 10.39, 30.06], [3.67, 12.45, 1.12], [0.73, 14.24, 30.06], [-0.73, 3.06, 1.44], [2.2, 0.39, 30.19], [-2.2, 6.9, 1.44], [0.73, 4.24, 30.19], [-3.67, 10.75, 1.44], [-0.73, 8.08, 30.19], [0.73, 6.9, 1.44], [3.67, 4.24, 30.19], [-0.73, 10.75, 1.44], [2.2, 8.08, 30.19], [-2.2, 14.59, 1.44], [0.73, 11.93, 30.19], [2.2, 10.75, 1.44], [5.14, 8.08, 30.19], [0.73, 14.59, 1.44], [3.67, 11.93, 30.19], [0.74, 2.59, 3.01], [0.74, 0.43, 4.93], [-0.73, 2.11, 6.83], [0.74, 3.79, 8.74], [0.74, 1.62, 10.65], [-0.72, 3.32, 12.55], [2.44, 1.09, 14.47], [-0.8, 2.96, 16.68], [0.72, 1.28, 18.58], [0.72, 3.42, 20.5], [2.19, 1.73, 22.4], [0.73, 0.05, 24.31], [0.73, 2.21, 26.21], [2.2, 0.51, 28.12], [-0.73, 6.44, 3.01], [-0.73, 4.27, 4.93], [-2.2, 5.96, 6.83], [-0.72, 7.64, 8.74], [-0.72, 5.47, 10.64], [-2.17, 7.16, 12.54], [0.74, 4.96, 14.52], [-2.23, 6.81, 16.66], [-0.74, 5.12, 18.57], [-0.74, 7.26, 20.5], [0.73, 5.58, 22.4], [-0.74, 3.89, 24.31], [-0.74, 6.05, 26.21], [0.73, 4.36, 28.12], [-2.2, 10.28, 3.01], [-2.2, 8.12, 4.93], [-3.66, 9.8, 6.83], [-2.2, 11.48, 8.74], [-2.19, 9.32, 10.64], [-3.67, 10.99, 12.56], [-0.62, 8.88, 14.49], [-3.63, 10.66, 16.68], [-2.19, 8.96, 18.59], [-2.22, 11.11, 20.5], [-0.74, 9.42, 22.41], [-2.21, 7.74, 24.31], [-2.21, 9.9, 26.21], [-0.74, 8.2, 28.12], [2.2, 6.44, 3.01], [2.21, 4.27, 4.93], [0.74, 5.96, 6.83], [2.21, 7.64, 8.74], [2.21, 5.47, 10.65], [0.76, 7.15, 12.56], [3.67, 4.97, 14.52], [0.74, 6.8, 16.66], [2.19, 5.12, 18.57], [2.19, 7.26, 20.5], [3.66, 5.58, 22.41], [2.2, 3.89, 24.31], [2.2, 6.05, 26.21], [3.67, 4.36, 28.12], [0.74, 10.28, 3.01], [0.74, 8.12, 4.93], [-0.73, 9.8, 6.83], [0.74, 11.48, 8.73], [0.74, 9.32, 10.64], [-0.72, 11.02, 12.54], [2.18, 8.85, 14.5], [-0.73, 10.62, 16.67], [0.73, 8.95, 18.59], [0.72, 11.11, 20.51], [2.19, 9.42, 22.41], [0.73, 7.74, 24.31], [0.73, 9.9, 26.21], [2.2, 8.2, 28.12], [-0.73, 14.13, 3.01], [-0.73, 11.97, 4.93], [-2.2, 13.65, 6.83], [-0.73, 15.33, 8.74], [-0.73, 13.16, 10.64], [-2.2, 14.84, 12.55], [0.72, 12.66, 14.46], [-2.21, 14.49, 16.66], [-0.76, 12.78, 18.6], [-0.75, 14.96, 20.5], [0.73, 13.27, 22.4], [-0.74, 11.58, 24.31], [-0.74, 13.75, 26.21], [0.73, 12.05, 28.12], [3.67, 10.28, 3.01], [3.67, 8.12, 4.93], [2.21, 9.8, 6.83], [3.68, 11.48, 8.74], [3.68, 9.32, 10.64], [2.2, 11.02, 12.54], [4.95, 8.86, 14.4], [2.16, 10.62, 16.67], [3.65, 8.96, 18.59], [3.66, 11.11, 20.5], [5.13, 9.43, 22.4], [3.66, 7.74, 24.31], [3.67, 9.9, 26.21], [5.14, 8.2, 28.12], [2.2, 14.13, 3.01], [2.21, 11.97, 4.93], [0.74, 13.65, 6.83], [2.21, 15.33, 8.74], [2.22, 13.17, 10.63], [0.74, 14.82, 12.53], [3.65, 12.71, 14.5], [0.7, 14.44, 16.78], [2.2, 12.78, 18.6], [2.19, 14.96, 20.5], [3.66, 13.27, 22.4], [2.2, 11.58, 24.31], [2.2, 13.75, 26.21], [3.67, 12.05, 28.12], [2.2, 0.95, 3.36], [0.74, 2.63, 5.25], [0.74, 0.47, 7.15], [-0.72, 2.15, 9.06], [2.22, -0.01, 10.95], [0.74, 1.64, 12.88], [-0.76, 3.42, 14.66], [2.27, 0.82, 17.07], [-0.75, 2.92, 18.92], [0.72, 1.22, 20.81], [0.73, 3.38, 22.72], [2.2, 1.69, 24.63], [-0.74, 3.85, 26.53], [0.73, 2.16, 28.45], [0.74, 4.79, 3.36], [-0.73, 6.48, 5.25], [-0.73, 4.31, 7.15], [-2.19, 6.0, 9.06], [0.74, 3.83, 10.97], [-0.73, 5.5, 12.9], [-1.95, 7.38, 14.61], [0.73, 4.65, 16.97], [-2.21, 6.75, 18.92], [-0.74, 5.06, 20.82], [-0.74, 7.22, 22.72], [0.73, 5.53, 24.63], [-2.21, 7.69, 26.53], [-0.74, 6.01, 28.45], [-0.73, 8.64, 3.36], [-2.2, 10.32, 5.25], [-2.19, 8.16, 7.15], [-3.66, 9.84, 9.06], [-0.72, 7.68, 10.96], [-2.16, 9.38, 12.86], [-3.66, 11.06, 14.66], [-0.72, 8.48, 17.02], [-3.68, 10.61, 18.92], [-2.21, 8.9, 20.82], [-2.21, 11.07, 22.72], [-0.74, 9.38, 24.63], [-3.67, 11.54, 26.53], [-2.2, 9.85, 28.45], [3.67, 4.79, 3.36], [2.21, 6.48, 5.25], [2.21, 4.31, 7.15], [0.74, 5.99, 9.06], [3.68, 3.83, 10.96], [2.2, 5.5, 12.9], [0.77, 7.26, 14.64], [3.67, 4.65, 16.99], [0.73, 6.75, 18.92], [2.19, 5.06, 20.82], [2.19, 7.22, 22.72], [3.66, 5.53, 24.63], [0.73, 7.69, 26.53], [2.2, 6.01, 28.45], [2.2, 8.64, 3.36], [0.74, 10.32, 5.25], [0.74, 8.16, 7.15], [-0.73, 9.84, 9.05], [2.21, 7.67, 10.96], [0.76, 9.38, 12.86], [-0.74, 11.14, 14.65], [2.19, 8.48, 17.02], [-0.74, 10.59, 18.93], [0.72, 8.9, 20.82], [0.73, 11.06, 22.72], [2.2, 9.38, 24.63], [-0.74, 11.54, 26.53], [0.73, 9.85, 28.45], [0.74, 12.48, 3.36], [-0.73, 14.17, 5.25], [-0.73, 12.0, 7.15], [-2.2, 13.68, 9.06], [0.74, 11.52, 10.95], [-0.72, 13.2, 12.89], [-2.26, 14.99, 14.64], [0.7, 12.28, 17.08], [-2.22, 14.44, 18.93], [-0.74, 12.75, 20.82], [-0.74, 14.91, 22.72], [0.73, 13.23, 24.63], [-2.21, 15.38, 26.53], [-0.74, 13.7, 28.45], [5.14, 8.64, 3.36], [3.68, 10.32, 5.25], [3.68, 8.16, 7.15], [2.21, 9.84, 9.05], [5.15, 7.67, 10.96], [3.64, 9.38, 12.85], [2.21, 11.14, 14.65], [5.06, 8.5, 17.08], [2.19, 10.59, 18.94], [3.66, 8.9, 20.82], [3.66, 11.07, 22.72], [5.13, 9.38, 24.63], [2.2, 11.54, 26.53], [3.67, 9.85, 28.45], [3.67, 12.48, 3.36], [2.21, 14.17, 5.25], [2.21, 12.01, 7.15], [0.74, 13.69, 9.05], [3.68, 11.52, 10.96], [2.22, 13.22, 12.81], [2.05, 13.89, 15.38], [3.66, 12.33, 17.02], [0.72, 14.44, 18.93], [2.19, 12.75, 20.82], [2.19, 14.91, 22.72], [3.66, 13.23, 24.63], [0.73, 15.38, 26.53], [2.2, 13.7, 28.45], [0.71, 0.59, 15.34]]}, "run_times": ["search for forms and paths on the learned potential PET-MAD (257 atoms): 8,843 s on 16 vCPUs (AMD EPYC).", "force constants on the learned potential PET-MAD, from which DFT's optimiser starts, 4 runs (257 atoms): 106 to 267 s each on 8 vCPUs (AMD EPYC, Intel Xeon).", "r²SCAN relaxations of forms, paths and saddles in the DFT code, 5 runs (257 atoms): 20 to 166 s each on one H100.", "search for forms and paths on the learned potential PET-MAD, 8 runs (129 to 257 atoms): 2 to 3,885 s each on 8 vCPUs (AMD EPYC, Intel Xeon).", "r²SCAN single point, with a search for lower electronic states, in the DFT code, 10 runs (128 to 433 atoms): 41 to 191 s each on one H100.", "PBEsol stresses of the perfect crystal, for its lattice, in the DFT code (2 atoms): 7 s on 16 vCPUs (AMD EPYC).", "PBEsol single point, with a search for lower electronic states, in the DFT code, 5 runs (129 to 257 atoms): 26 to 61 s each on one H100.", "RPBE stresses of the perfect crystal, for its lattice, in the DFT code (2 atoms): 10 s on 16 vCPUs (AMD EPYC).", "RPBE single point, with a search for lower electronic states, in the DFT code, 5 runs (129 to 257 atoms): 26 to 70 s each on one H100.", "r²SCAN relaxations of forms, paths and saddles in the DFT code, 2 runs (129 atoms): 1,440 to 1,776 s each on 8 vCPUs (AMD EPYC 9755).", "PBEsol single point, with a search for lower electronic states, in the DFT code (128 atoms): 1,589 s on 16 vCPUs (Intel Xeon).", "RPBE single point, with a search for lower electronic states, in the DFT code (128 atoms): 1,427 s on 16 vCPUs (Intel Xeon).", "r²SCAN relaxation (129 atoms): 271 s on 8 vCPUs (AMD EPYC).", "r²SCAN relaxation (433 atoms): 48 s on one H100."]}